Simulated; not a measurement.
{"formula": "Ag2CuCdCl6", "space_group": "P1", "property": "effective masses", "method": {"name": "r²SCAN without spin–orbit coupling or phonons, as the bare bands' conductivity masses, averaged over each edge's carriers at 300 K", "program": "The DFT code and BoltzTraP2 26.3.1"}, "notes": ["A carrier's mass is the harmonic mean over directions.", "The distance to the next band is the least at one k-point, among the states within 0.1 eV of the edge.", "The moments are held in their order, which a real crystal may have lost at 300 K. Another order, even of nearly the same energy, can halve or double a heavy mass.", "Values are capped at 50 mₑ. A heavier mass is only rough, and the interpolation's noise can make it far too light.", "The remaining notes are on the crystal's structure and ground state.", "r²SCAN binds monovalent Cu in halides too weakly against divalent Cu and the metal, by 0.3 to 0.5 eV for each Cu atom in our tests against measurement. So it makes the real CuCl, CuBr and CuI unstable, and halides with less Cu too stable.", "r²SCAN can choose the wrong magnetic order, or give one to a crystal that really has none."], "caution": "Some of these results are doubtful; see the notes after them.", "values": {"electron_mass_mₑ": 11, "electron_masses_by_direction_mₑ": {"at 14° from a": 4.3, "at 17° from [1−11]": 37, "at 21° from [011]": "over 50"}, "electron_density_of_states_mass_mₑ": 10, "effective_density_of_conduction_states_at_300_K_per_cm3": 8e+20, "distance_to_the_next_conduction_band_of_its_spin_eV": 1.99, "hole_mass_mₑ": 15, "hole_masses_by_direction_mₑ": {"at 12° from [11−1]": 11, "at 5° from [011]": 14, "at 20° from [1−11]": 25}, "hole_density_of_states_mass_mₑ": 12, "effective_density_of_valence_states_at_300_K_per_cm3": 1.1e+21, "distance_to_the_next_valence_band_of_its_spin_eV": 0.01}, "structure": {"cell": {"a": 6.554, "b": 6.605, "c": 6.796, "alpha": 62.65, "beta": 90.08, "gamma": 63.8}, "sites": [["Ag", "1a", 0, 0, 0], ["Ag", "1a", 0.4814, 0.0222, 0.5026], ["Cu", "1a", 0.199, 0.5796, 0.6312], ["Cd", "1a", 0.7009, 0.5771, 0.1369], ["Cl", "1a", 0.0935, 0.4689, 0.3847], ["Cl", "1a", 0.3025, 0.7131, 0.8555], ["Cl", "1a", 0.4204, 0.7237, 0.3886], ["Cl", "1a", 0.5912, 0.0541, 0.8761], ["Cl", "1a", 0.8129, 0.1015, 0.347], ["Cl", "1a", 0.9669, 0.4545, 0.8554]], "relaxed_in": "r²SCAN", "starting_structure": "a calculated one from the Alexandria database"}, "ground_state": {"method": "r²SCAN", "program": "dft", "energy_above_hull_meV_per_atom": 44, "magnetic_order": "antiferromagnetic"}, "notes_on_the_results": {"notes": ["Electrons: 4.31 mₑ at 14° from a, 36.9 at 17° from [1−11] and 140 at 21° from [011], with a harmonic mean of 11.3. Their density-of-states mass, with all bands and valleys, is 10.1 mₑ. At the edge's own wavevector, the next band of its spin lies 3.53 eV higher. Among the states within 0.1 eV of the edge, that vertical distance falls to about 1.99 eV.", "The gap of these bands, 0.61 eV, is well under HSE06's, 1.92, but HSE06 can overstate the gaps of such compounds, so either may be the nearer.", "The magnetic cell is twice as large as the crystal's primitive cell. That folds the bands, so the next band can be the same one, brought from another wavevector.", "The remaining notes are on the crystal's structure and ground state.", "Without a U, the gap in r²SCAN of a compound with moments on an open d shell can be several times too narrow."], "on_the_method": {"known_error": "We have no test on magnets or on bands as narrow as its electrons' and holes', whose masses depend strongly on the functional, and whose real carriers often hop as small polarons."}}, "run_times": {"this_property": ["r²SCAN single point with band energies, 6 runs (20 atoms, 90 k-points, spin-polarised): from 49 s (bands at 62 k-points) to 5.5 min (bands at 320 k-points) on 16 vCPUs, summing to 17 min.", "BoltzTraP2, band interpolation and Boltzmann transport (20 atoms, 16 bands, 339 irreducible k-points): 6 s on 4 vCPUs (AMD EPYC).", "Together these used 4.7 vCPU-hours."]}}